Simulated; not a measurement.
{"series": "A free film of θ (C2/m) Al2O3 with (001) faces, 6 layers of cations thick, bare", "what_changes": "the strain", "about": "These values are gathered from the members' own records, and the series may have further members that aren't given here. A pair of members is compared in the methods that have both. The methods disagree on it if two put it in opposite orders, each by more than any stated margin, and it's otherwise too close to tell if one is within that margin. Signs are counted likewise. A percentage is null where the mean size is within the margin. Agreement between methods doesn't show that they're right.", "quantities": [{"quantity": "the mean surface energy of its two faces, in J/m²", "methods_and_checks": ["Single points, in VASP unless another code is named, on r²SCAN+rVV10 structures that the learned potential PET-MAD searched, at 0 K with static nuclei. One-shot HSE06 is HSE06's energy and levels on r²SCAN+rVV10's orbitals, without self-consistency. r²SCAN+rVV10's bare surface energies, as means over Wulff shapes, against 17 measured on oxides, nearly all by calorimetry on powders: 28% off on average (our mark is 25%), and 7 are too large in size; the changes between them are 79% off (mark 50%), and 37 of 49 go the right way. This missed our marks. The measurements disagree too: monoclinic ZrO2 has 3.45 J/m² by its heat of solution (Radha et al., 2009), and 1.93 by that of adsorbing water (Drazin and Castro, 2015). r²SCAN+rVV10's shifts of the outer atoms, against 18 from diffraction on TiO2, Al2O3, MgO and ZnO: 64% off on average (our mark is 40%), and 12 are too large in size; 16 of 18 have the right sign. This missed our marks. A search with twice the effort, from another seed, found a lower form, by over 0.02 J/m², in 0 of 40 bare films that keep their phase. The largest gain was 0.00 J/m², or 0% of their mean surface energy. The records give the forms so found, but a film with no such start may have missed as much."], "members": [{"member": "at -2% biaxial strain", "note": "It lies on another cut of the crystal than the one that breaks the fewest bonds, on which it ended higher or left its phase. Like films may lie on either cut, and a difference between them can be mainly due to that.", "r²SCAN+rVV10": 2.111, "r²SCAN": 1.886, "PBEsol": 1.855, "LDA": 2.052, "one-shot HSE06": 1.738, "HSE06": 1.734}, {"member": "at its crystal's own lattice", "note": "It lies on another cut of the crystal than the one that breaks the fewest bonds, on which it ended higher or left its phase. Like films may lie on either cut, and a difference between them can be mainly due to that.", "r²SCAN+rVV10": 1.964, "r²SCAN": 1.748, "PBEsol": 1.71, "LDA": 1.905, "one-shot HSE06": 1.605, "HSE06": 1.601}, {"member": "at +2% biaxial strain", "note": "It lies on another cut of the crystal than the one that breaks the fewest bonds, on which it ended higher or left its phase. Like films may lie on either cut, and a difference between them can be mainly due to that.", "r²SCAN+rVV10": 1.854, "r²SCAN": 1.648, "PBEsol": 1.611, "LDA": 1.797, "one-shot HSE06": 1.509, "HSE06": 1.506}, {"member": "with its lattice free", "note": "It lies on another cut of the crystal than the one that breaks the fewest bonds, on which it ended higher or left its phase. Like films may lie on either cut, and a difference between them can be mainly due to that.", "r²SCAN+rVV10": 1.884, "r²SCAN": 1.665, "PBEsol": 1.617, "LDA": 1.836, "one-shot HSE06": 1.515, "HSE06": 1.512}], "agreement": {"margin": 0.02, "all methods": {"on_each_member's_sign": {"agree": 4, "disagree": 0}, "on_each_pair's_order": {"agree": 5, "disagree": 0, "too_close_to_tell": 1}}, "r²SCAN against r²SCAN+rVV10": {"on_each_member's_sign": {"agree": 4, "disagree": 0}, "on_each_pair's_order": {"agree": 5, "disagree": 0, "too_close_to_tell": 1}, "mean_difference": -0.217, "mean_absolute_difference_as_percent_of_the_mean_size": 11.1, "mean_absolute_difference_in_changes_between_members_as_percent_of_their_mean_size": 7.1}, "PBEsol against r²SCAN+rVV10": {"on_each_member's_sign": {"agree": 4, "disagree": 0}, "on_each_pair's_order": {"agree": 5, "disagree": 0, "too_close_to_tell": 1}, "mean_difference": -0.255, "mean_absolute_difference_as_percent_of_the_mean_size": 13.1, "mean_absolute_difference_in_changes_between_members_as_percent_of_their_mean_size": 8.7}, "LDA against r²SCAN+rVV10": {"on_each_member's_sign": {"agree": 4, "disagree": 0}, "on_each_pair's_order": {"agree": 6, "disagree": 0}, "mean_difference": -0.0558, "mean_absolute_difference_as_percent_of_the_mean_size": 2.9, "mean_absolute_difference_in_changes_between_members_as_percent_of_their_mean_size": 4.1}, "one-shot HSE06 against r²SCAN+rVV10": {"on_each_member's_sign": {"agree": 4, "disagree": 0}, "on_each_pair's_order": {"agree": 5, "disagree": 0, "too_close_to_tell": 1}, "mean_difference": -0.362, "mean_absolute_difference_as_percent_of_the_mean_size": 18.5, "mean_absolute_difference_in_changes_between_members_as_percent_of_their_mean_size": 11.0}, "HSE06 against r²SCAN+rVV10": {"on_each_member's_sign": {"agree": 4, "disagree": 0}, "on_each_pair's_order": {"agree": 5, "disagree": 0, "too_close_to_tell": 1}, "mean_difference": -0.365, "mean_absolute_difference_as_percent_of_the_mean_size": 18.7, "mean_absolute_difference_in_changes_between_members_as_percent_of_their_mean_size": 11.3}}}, {"quantity": "the film's energy over the compound's usual crystal, in meV per cation", "methods_and_checks": ["Single points, in VASP unless another code is named, on r²SCAN+rVV10 structures that the learned potential PET-MAD searched, at 0 K with static nuclei. One-shot HSE06 is HSE06's energy and levels on r²SCAN+rVV10's orbitals, without self-consistency. r²SCAN+rVV10's bare surface energies, as means over Wulff shapes, against 17 measured on oxides, nearly all by calorimetry on powders: 28% off on average (our mark is 25%), and 7 are too large in size; the changes between them are 79% off (mark 50%), and 37 of 49 go the right way. This missed our marks. The measurements disagree too: monoclinic ZrO2 has 3.45 J/m² by its heat of solution (Radha et al., 2009), and 1.93 by that of adsorbing water (Drazin and Castro, 2015). r²SCAN+rVV10's shifts of the outer atoms, against 18 from diffraction on TiO2, Al2O3, MgO and ZnO: 64% off on average (our mark is 40%), and 12 are too large in size; 16 of 18 have the right sign. This missed our marks. A search with twice the effort, from another seed, found a lower form, by over 0.02 J/m², in 0 of 40 bare films that keep their phase. The largest gain was 0.00 J/m², or 0% of their mean surface energy. The records give the forms so found, but a film with no such start may have missed as much."], "members": [{"member": "at -2% biaxial strain", "note": "It lies on another cut of the crystal than the one that breaks the fewest bonds, on which it ended higher or left its phase. Like films may lie on either cut, and a difference between them can be mainly due to that.", "r²SCAN+rVV10": 462.3, "r²SCAN": 406.3, "PBEsol": 445.1, "LDA": 493.9, "one-shot HSE06": 371.5, "HSE06": 370.6}, {"member": "at its crystal's own lattice", "note": "It lies on another cut of the crystal than the one that breaks the fewest bonds, on which it ended higher or left its phase. Like films may lie on either cut, and a difference between them can be mainly due to that.", "r²SCAN+rVV10": 426.1, "r²SCAN": 365.4, "PBEsol": 398.6, "LDA": 466.5, "one-shot HSE06": 330.4, "HSE06": 329.5}, {"member": "at +2% biaxial strain", "note": "It lies on another cut of the crystal than the one that breaks the fewest bonds, on which it ended higher or left its phase. Like films may lie on either cut, and a difference between them can be mainly due to that.", "r²SCAN+rVV10": 445.0, "r²SCAN": 379.6, "PBEsol": 403.3, "LDA": 490.8, "one-shot HSE06": 344.0, "HSE06": 343.1}, {"member": "with its lattice free", "note": "It lies on another cut of the crystal than the one that breaks the fewest bonds, on which it ended higher or left its phase. Like films may lie on either cut, and a difference between them can be mainly due to that.", "r²SCAN+rVV10": 411.9, "r²SCAN": 350.5, "PBEsol": 382.2, "LDA": 454.1, "one-shot HSE06": 314.5, "HSE06": 313.6}], "agreement": {"margin": 3.0, "all methods": {"on_each_member's_sign": {"agree": 4, "disagree": 0}, "on_each_pair's_order": {"agree": 6, "disagree": 0}}, "r²SCAN against r²SCAN+rVV10": {"on_each_member's_sign": {"agree": 4, "disagree": 0}, "on_each_pair's_order": {"agree": 6, "disagree": 0}, "mean_difference": -60.9, "mean_absolute_difference_as_percent_of_the_mean_size": 14.0, "mean_absolute_difference_in_changes_between_members_as_percent_of_their_mean_size": 17.0}, "PBEsol against r²SCAN+rVV10": {"on_each_member's_sign": {"agree": 4, "disagree": 0}, "on_each_pair's_order": {"agree": 6, "disagree": 0}, "mean_difference": -29.0, "mean_absolute_difference_as_percent_of_the_mean_size": 6.7, "mean_absolute_difference_in_changes_between_members_as_percent_of_their_mean_size": 44.5}, "LDA against r²SCAN+rVV10": {"on_each_member's_sign": {"agree": 4, "disagree": 0}, "on_each_pair's_order": {"agree": 6, "disagree": 0}, "mean_difference": 40.0, "mean_absolute_difference_as_percent_of_the_mean_size": 9.2, "mean_absolute_difference_in_changes_between_members_as_percent_of_their_mean_size": 26.1}, "one-shot HSE06 against r²SCAN+rVV10": {"on_each_member's_sign": {"agree": 4, "disagree": 0}, "on_each_pair's_order": {"agree": 6, "disagree": 0}, "mean_difference": -96.2, "mean_absolute_difference_as_percent_of_the_mean_size": 22.1, "mean_absolute_difference_in_changes_between_members_as_percent_of_their_mean_size": 19.0}, "HSE06 against r²SCAN+rVV10": {"on_each_member's_sign": {"agree": 4, "disagree": 0}, "on_each_pair's_order": {"agree": 6, "disagree": 0}, "mean_difference": -97.1, "mean_absolute_difference_as_percent_of_the_mean_size": 22.3, "mean_absolute_difference_in_changes_between_members_as_percent_of_their_mean_size": 19.0}}}, {"quantity": "the film's gap, in eV", "methods_and_checks": ["Single points, in VASP unless another code is named, on r²SCAN+rVV10 structures that the learned potential PET-MAD searched, at 0 K with static nuclei. One-shot HSE06 is HSE06's energy and levels on r²SCAN+rVV10's orbitals, without self-consistency. The crystals' ionisation energies in HSE06, one-shot or self-consistent, against 9 from photoemission on oxides and GaN: 7% off on average (our mark is 10%), and 3 are too large in size; the changes between them are 71% off (mark 50%), and 24 of 27 go the right way. This missed our marks. A search with twice the effort, from another seed, found a lower form, by over 0.02 J/m², in 0 of 40 bare films that keep their phase. The largest gain was 0.00 J/m², or 0% of their mean surface energy. The records give the forms so found, but a film with no such start may have missed as much. One-shot gaps are wider than self-consistent ones by 10% in TiO2, 32% in CeO2, and within 5% of them in our other compounds that had both."], "members": [{"member": "at -2% biaxial strain", "note": "It lies on another cut of the crystal than the one that breaks the fewest bonds, on which it ended higher or left its phase. Like films may lie on either cut, and a difference between them can be mainly due to that.", "r²SCAN+rVV10": 3.72, "one-shot HSE06": 4.73, "HSE06": 4.75}, {"member": "at its crystal's own lattice", "note": "It lies on another cut of the crystal than the one that breaks the fewest bonds, on which it ended higher or left its phase. Like films may lie on either cut, and a difference between them can be mainly due to that.", "r²SCAN+rVV10": 3.62, "one-shot HSE06": 4.63, "HSE06": 4.66}, {"member": "at +2% biaxial strain", "note": "It lies on another cut of the crystal than the one that breaks the fewest bonds, on which it ended higher or left its phase. Like films may lie on either cut, and a difference between them can be mainly due to that.", "r²SCAN+rVV10": 3.49, "one-shot HSE06": 4.49, "HSE06": 4.52}, {"member": "with its lattice free", "note": "It lies on another cut of the crystal than the one that breaks the fewest bonds, on which it ended higher or left its phase. Like films may lie on either cut, and a difference between them can be mainly due to that.", "r²SCAN+rVV10": 3.81, "one-shot HSE06": 4.82, "HSE06": 4.85}], "agreement": {"margin": 0.05, "all methods": {"on_each_member's_sign": {"agree": 4, "disagree": 0}, "on_each_pair's_order": {"agree": 6, "disagree": 0}}, "one-shot HSE06 against r²SCAN+rVV10": {"on_each_member's_sign": {"agree": 4, "disagree": 0}, "on_each_pair's_order": {"agree": 6, "disagree": 0}, "mean_difference": 1.01, "mean_absolute_difference_as_percent_of_the_mean_size": 27.5, "mean_absolute_difference_in_changes_between_members_as_percent_of_their_mean_size": 2.8}, "HSE06 against r²SCAN+rVV10": {"on_each_member's_sign": {"agree": 4, "disagree": 0}, "on_each_pair's_order": {"agree": 6, "disagree": 0}, "mean_difference": 1.03, "mean_absolute_difference_as_percent_of_the_mean_size": 28.3, "mean_absolute_difference_in_changes_between_members_as_percent_of_their_mean_size": 3.8}}}, {"quantity": "the crystal's ionisation energy through the film's faces, as their mean, in eV", "methods_and_checks": ["Single points, in VASP unless another code is named, on r²SCAN+rVV10 structures that the learned potential PET-MAD searched, at 0 K with static nuclei. One-shot HSE06 is HSE06's energy and levels on r²SCAN+rVV10's orbitals, without self-consistency. The crystals' ionisation energies in HSE06, one-shot or self-consistent, against 9 from photoemission on oxides and GaN: 7% off on average (our mark is 10%), and 3 are too large in size; the changes between them are 71% off (mark 50%), and 24 of 27 go the right way. This missed our marks. A search with twice the effort, from another seed, found a lower form, by over 0.02 J/m², in 0 of 40 bare films that keep their phase. The largest gain was 0.00 J/m², or 0% of their mean surface energy. The records give the forms so found, but a film with no such start may have missed as much. One-shot gaps are wider than self-consistent ones by 10% in TiO2, 32% in CeO2, and within 5% of them in our other compounds that had both."], "members": [{"member": "at -2% biaxial strain", "note": "It lies on another cut of the crystal than the one that breaks the fewest bonds, on which it ended higher or left its phase. Like films may lie on either cut, and a difference between them can be mainly due to that.", "r²SCAN+rVV10": 8.66, "one-shot HSE06": 9.5, "HSE06": 9.46}, {"member": "at its crystal's own lattice", "note": "It lies on another cut of the crystal than the one that breaks the fewest bonds, on which it ended higher or left its phase. Like films may lie on either cut, and a difference between them can be mainly due to that.", "r²SCAN+rVV10": 8.47, "one-shot HSE06": 9.32, "HSE06": 9.27}, {"member": "at +2% biaxial strain", "note": "It lies on another cut of the crystal than the one that breaks the fewest bonds, on which it ended higher or left its phase. Like films may lie on either cut, and a difference between them can be mainly due to that.", "r²SCAN+rVV10": 8.3, "one-shot HSE06": 9.15, "HSE06": 9.09}, {"member": "with its lattice free", "note": "It lies on another cut of the crystal than the one that breaks the fewest bonds, on which it ended higher or left its phase. Like films may lie on either cut, and a difference between them can be mainly due to that.", "r²SCAN+rVV10": 8.65, "one-shot HSE06": 9.49, "HSE06": 9.45}], "agreement": {"margin": 0.05, "all methods": {"on_each_member's_sign": {"agree": 4, "disagree": 0}, "on_each_pair's_order": {"agree": 5, "disagree": 0, "too_close_to_tell": 1}}, "one-shot HSE06 against r²SCAN+rVV10": {"on_each_member's_sign": {"agree": 4, "disagree": 0}, "on_each_pair's_order": {"agree": 5, "disagree": 0, "too_close_to_tell": 1}, "mean_difference": 0.845, "mean_absolute_difference_as_percent_of_the_mean_size": 9.9, "mean_absolute_difference_in_changes_between_members_as_percent_of_their_mean_size": 3.2}, "HSE06 against r²SCAN+rVV10": {"on_each_member's_sign": {"agree": 4, "disagree": 0}, "on_each_pair's_order": {"agree": 5, "disagree": 0, "too_close_to_tell": 1}, "mean_difference": 0.797, "mean_absolute_difference_as_percent_of_the_mean_size": 9.4, "mean_absolute_difference_in_changes_between_members_as_percent_of_their_mean_size": 2.4}}}, {"quantity": "the mean surface stress, in N/m", "methods_and_checks": ["Single points, in VASP unless another code is named, on r²SCAN+rVV10 structures that the learned potential PET-MAD searched, at 0 K with static nuclei. One-shot HSE06 is HSE06's energy and levels on r²SCAN+rVV10's orbitals, without self-consistency. It hasn't been checked against measurements. A search with twice the effort, from another seed, found a lower form, by over 0.02 J/m², in 0 of 40 bare films that keep their phase. The largest gain was 0.00 J/m², or 0% of their mean surface energy. The records give the forms so found, but a film with no such start may have missed as much."], "members": [{"member": "at -2% biaxial strain", "note": "It lies on another cut of the crystal than the one that breaks the fewest bonds, on which it ended higher or left its phase. Like films may lie on either cut, and a difference between them can be mainly due to that.", "r²SCAN+rVV10": -2.35}, {"member": "at its crystal's own lattice", "note": "It lies on another cut of the crystal than the one that breaks the fewest bonds, on which it ended higher or left its phase. Like films may lie on either cut, and a difference between them can be mainly due to that.", "r²SCAN+rVV10": -1.12}, {"member": "at +2% biaxial strain", "note": "It lies on another cut of the crystal than the one that breaks the fewest bonds, on which it ended higher or left its phase. Like films may lie on either cut, and a difference between them can be mainly due to that.", "r²SCAN+rVV10": -0.73}]}]}